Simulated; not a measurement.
{"formula": "SrPt2Zn3", "space_group": "P6/mmm", "property": "relaxed structure and formation energy", "method": {"name": "r²SCAN", "program": "our DFT code", "known_error": "On alloys and other crystals with few anions or none in our tests, it missed measured formation enthalpies by 0.05 eV per atom and volumes by 1.5% on average. Its competing phases and elements may have used any of our builds. Put on one zero, their energies agreed within 0.13 meV per atom in nine of ten, but about one magnetic run in fifty ended in another state."}, "notes": ["A learned potential took the relaxation's first steps, and DFT finished it. No distortion of lower symmetry was looked for, except any that an order of spins or orbitals brings, so the crystal may be unstable against one.", "The values with spin–orbit coupling rest on a further run, with no atom moved. All the others leave it out. In our tests on six compounds, our DFT code and VASP differed by 0.01 eV per atom on average in the coupling's effect on the formation energy.", "The hull is built from a list of measured and predicted phases of these elements, in the same method. Most of those were relaxed by a learned potential and then loosely by DFT, which in a few left the potential's cell as it was.", "In our tests the cohesive energies of 22 transition metals missed by 0.4 eV per atom on average, and a compound carries its elements' errors in proportion.", "The states at the Fermi level are averaged over about 0.1 eV.", "The formation energy is relative to fcc Sr (ferromagnetic in r²SCAN, unlike the real metal; the moments lower that metal by about 8 meV per Sr atom), fcc Pt and hcp Zn."], "caution": "Some of these results are doubtful; see the notes after them.", "structure": {"cell": {"a": 5.583, "c": 4.077}, "sites": [["Sr", "1a", 0, 0, 0], ["Pt", "2c", "1/3", "2/3", 0], ["Zn", "3g", 0.5, 0, 0.5]], "relaxed_in": "r²SCAN", "before_relaxation": {"source": "a calculated one, made by putting other elements into a structure from the Materials Project or the Crystallography Open Database and relaxing it with the learned potential PET-OMat", "space_group": "P6/mmm", "cell": {"a": 5.645, "c": 4.118}, "sites": [["Sr", "1a", 0, 0, 0], ["Pt", "2c", "1/3", "2/3", 0], ["Zn", "3g", 0.5, 0, 0.5]]}}, "values": {"formation_energy_eV_per_atom": -0.665, "energy_above_hull_meV_per_atom": 24, "cohesive_energy_eV_per_atom": 3.59, "band_gap_eV": 0.0, "states_at_fermi_level_per_eV_per_atom": 0.38, "unenhanced_sommerfeld_coefficient_mJ_per_K2_per_mol_of_atoms": 0.9, "density_g_per_cm3": 10.17, "volume_Å3_per_atom": 18.35, "magnetic_order": "none", "formation_energy_with_spin_orbit_eV_per_atom": -0.64, "band_gap_with_spin_orbit_eV": 0.0, "states_at_fermi_level_with_spin_orbit_per_eV_per_atom": 0.38, "dimensions_of_bonding": 3, "is_polar": false, "nearest_neighbours_Å": {"Pt–Zn": 2.6, "Sr–Pt": 3.22}, "neighbours": {"Sr": "6 Pt at 3.22 Å, 12 Zn at 3.46 Å and 2 Sr at 4.08 Å", "Pt": "6 Zn at 2.60 Å, 3 Sr at 3.22 Å and 3 Pt at 3.22 Å", "Zn": "4 Pt at 2.60 Å, 4 Zn at 2.79 Å and 4 Sr at 3.46 Å [icosahedron]"}, "lowest_mixture_of_other_formulas": [{"formula": "SrPt2Zn4", "space_group": "P4_2/mnm", "share_of_atoms": 0.7, "formation_energy_eV_per_atom": -0.633, "structure_is_by_analogy": true}, {"formula": "SrPt3Zn2", "space_group": "P6/mmm", "share_of_atoms": 0.2, "formation_energy_eV_per_atom": -0.828, "structure_is_from": "Alexandria"}, {"formula": "SrPtZn", "space_group": "P6_3/mmc", "share_of_atoms": 0.1, "formation_energy_eV_per_atom": -0.778, "structure_is_from": "Alexandria"}], "energy_above_that_mixture_meV_per_atom": 22}, "notes_on_the_results": {"notes": ["The crystal lies 24 meV per atom above another structure of this formula, one built by analogy with a form of CaNi₂Zn₃, in space group P6/mmm too but with its atoms arranged differently. That structure has a formation energy of −0.689 eV per atom and 18.4 Å³ per atom, and is listed with 18 atoms in its primitive cell. On its own mesh of k-points, that structure's gap is zero in r²SCAN.", "The relaxed crystal is itself among the listed phases, one from OQMD.", "No lower state came from starting with parallel spins."]}, "run_times": {"relaxation_and_ground_state": ["The learned potential PET-MAD, first guess at the structure, which DFT may not use (6 atoms): 16 s on 4 vCPUs (Intel Xeon).", "Our DFT code, r²SCAN single point, 5 runs (6 atoms): from 9 s (441 k-points, light settings) to 31 s (972 k-points) on 4 vCPUs (Intel Xeon), summing to 86 s.", "Our DFT code, r²SCAN relaxation (6 atoms, 441 k-points, 6 steps): 18 s on 4 vCPUs (Intel Xeon).", "Our DFT code, r²SCAN single point with band energies (6 atoms, 490 k-points, bands at 171 k-points): 18 s on 4 vCPUs (Intel Xeon).", "Our DFT code, r²SCAN single point with density of states (6 atoms, 189 k-points, 1,512-point k-mesh for the density of states): 23 s on 4 vCPUs (Intel Xeon).", "Our DFT code, r²SCAN+SOC single point with density of states (6 atoms, 189 k-points, 1,512-point k-mesh for the density of states): 7 s on 16 vCPUs (AMD EPYC).", "Together these used 13 vCPU-minutes."]}}